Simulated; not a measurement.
{"material": "amorphous Ti₇₀Nb₃₀ oxide", "nominal_atomic_percent": {"Nb": 9.52, "O": 68.25, "Ti": 22.22}, "how_its_cells_were_made": "The learned potential PET-MAD-S 1.6 cooled 6 melts of about 104 atoms (starting temperature 3400 to 3700 K) at 74 to 82 K/ps, with its pressure corrected to DFT's, to 45% of their starting temperature, and then to 300 K in a few ps. VASP, in r²SCAN+rVV10 without spin, then relaxed each glass's atoms and volume at 0 K. Springs kept the hot anions from pairing. So fast a quench leaves more disorder than a real glass has, and the composition may really crystallise or unmix.", "cell": "Number 4 of 6. One cell's values scatter about the glass's.", "atoms_in_the_cell": {"Nb": 10, "O": 71, "Ti": 23}, "structure": {"method": "A learned potential's quench, last relaxed in r²SCAN+rVV10 by our DFT code.", "cubic_cell_side_angstrom": 10.917, "positions_angstrom": {"Nb": [[0.98, 0.69, 6.86], [4.86, 1.63, 7.25], [3.2, 5.01, 1.83], [1.02, 5.59, 9.53], [6.35, 6.56, 8.86], [8.4, 8.94, 8.18], [10.22, 3.11, 5.37], [1.65, 0.57, 3.55], [5.76, 10.61, 2.56], [10.61, 6.0, 3.69]], "O": [[0.43, 1.69, 2.73], [7.44, 5.42, 7.74], [7.69, 3.76, 2.28], [1.99, 0.92, 10.63], [5.87, 8.83, 2.11], [0.09, 10.38, 4.17], [2.28, 3.47, 1.39], [10.09, 9.07, 9.03], [1.62, 10.5, 8.33], [3.89, 9.51, 9.7], [3.29, 8.78, 7.0], [5.56, 0.53, 8.82], [4.33, 10.52, 3.77], [9.9, 1.23, 6.49], [7.94, 7.22, 9.7], [0.62, 7.56, 2.68], [5.34, 5.62, 6.03], [5.7, 3.25, 7.59], [7.29, 9.63, 9.67], [0.06, 9.88, 6.64], [5.79, 1.84, 2.65], [4.38, 0.19, 1.13], [4.31, 7.19, 8.48], [7.93, 5.11, 0.23], [4.86, 4.36, 1.18], [6.85, 10.71, 0.81], [6.41, 3.66, 4.5], [9.17, 3.57, 6.97], [10.23, 3.95, 3.61], [1.03, 7.67, 6.75], [8.83, 2.06, 4.44], [2.97, 1.71, 7.74], [2.02, 10.29, 2.14], [10.67, 5.14, 5.62], [5.5, 7.53, 10.65], [4.87, 10.53, 6.61], [3.4, 6.84, 2.76], [6.91, 1.36, 6.38], [0.97, 2.34, 5.51], [8.47, 0.84, 8.95], [3.92, 2.74, 9.93], [8.24, 9.96, 6.66], [7.28, 0.12, 3.78], [9.09, 6.05, 2.6], [10.28, 3.8, 0.98], [8.94, 7.44, 7.18], [2.94, 6.26, 5.47], [8.11, 5.3, 5.29], [3.02, 1.87, 3.37], [10.47, 5.56, 8.35], [0.48, 1.93, 8.37], [2.82, 8.54, 0.74], [6.8, 2.47, 10.58], [8.62, 1.66, 1.44], [8.36, 8.15, 1.14], [1.8, 7.61, 9.23], [10.71, 6.4, 10.88], [4.84, 8.15, 4.87], [4.49, 2.08, 5.48], [2.82, 5.97, 0.1], [1.28, 3.82, 9.95], [6.36, 8.26, 7.8], [9.23, 3.27, 9.66], [10.15, 7.53, 4.75], [6.09, 6.16, 3.35], [2.26, 5.36, 8.07], [5.41, 5.09, 9.49], [2.24, 8.79, 4.39], [1.26, 5.17, 2.82], [2.28, 0.16, 5.51], [3.94, 4.48, 3.61]], "Ti": [[2.2, 8.27, 2.55], [9.53, 2.2, 8.32], [0.43, 8.85, 5.08], [8.13, 0.54, 5.55], [2.69, 6.84, 7.12], [3.61, 7.53, 10.27], [6.54, 4.39, 6.26], [6.98, 0.62, 9.97], [7.44, 5.11, 3.56], [7.71, 2.01, 2.9], [6.86, 8.76, 0.46], [4.5, 6.42, 4.44], [0.57, 3.44, 2.18], [3.83, 9.59, 5.31], [4.6, 2.74, 3.81], [2.19, 2.26, 9.47], [8.99, 6.53, 0.47], [8.56, 3.34, 0.47], [5.33, 3.61, 10.51], [0.8, 8.9, 8.22], [9.3, 5.69, 6.93], [4.74, 9.29, 8.07], [3.01, 10.45, 0.36]]}}, "density": {"method": "The volume that VASP's r²SCAN+rVV10 gave after the learned potential's quench.", "known_error": "It was 4% from the measured density (root mean square) in 45 oxide glasses and dense films.", "g_per_cm3": 4.04}, "thermal_conductivity": {"method": "Calculated by the harmonic theory of Allen and Feldman, in r²SCAN+rVV10 without spin, by our plane-wave PAW DFT code. That relaxed the cell's atoms again at its volume, to 0.003 eV/Å, and found its force constants by perturbation theory, at 500 eV and Γ. They were interpolated to 4×4×4 wavevectors, with the long-ranged forces of the Born charges. A mode's diffusivity sums its couplings to the others by the heat flux, and we gave that sum's delta function a Gaussian's standard deviation of 1.1 meV, which is four spacings of the lower half of the modes. The modes have Bose–Einstein statistics, and the structure is frozen at every temperature. Anharmonicity, the long free paths of sound waves, any electrons' heat and a film's interfaces are left out.", "known_error": "It usually reads low, and it failed its check on films. For about 55 bulk oxide glasses at room temperature, it gave a median 0.8 of the measured value, and 0.65 to 1.1 for eight in ten. About a quarter of those were measured as diffusivities, which we multiplied by our own heat capacities. For 19 oxide and nitride films the median was 0.8 too, but that range was 0.5 to 1.6, and it predicted the changes between one laboratory's films no better than assuming none. In–Zn and In–Ga–Zn oxides read 0.45 to 0.75, and no oxide of Hf or Zr could be checked. Other temperatures are nearly unchecked, and the cold values can be much lower still, as Si₃N₄'s was at 100 K.", "at_300_k_w_per_m_k": 0.965, "along_x_y_and_z_at_300_k_w_per_m_k": [0.888, 1.01, 0.998], "by_temperature_w_per_m_k": {"100 K": 0.452, "150 K": 0.644, "200 K": 0.786, "250 K": 0.889, "300 K": 0.965, "400 K": 1.06, "500 K": 1.12, "600 K": 1.15}}, "dielectric_response": {"method": "Perturbation theory in r²SCAN+rVV10 by our DFT code, on a shifted 2×2×2 mesh, with the ions' part from the harmonic modes at Γ. One soft mode can dominate that part in a cell.", "known_error": "These weren't themselves checked against measurements. In 356 oxide cells both constants were a median 2% above those of a method in VASP, whose static constant erred by about 25% against measured oxides. That one was 1.6 to 1.8 times too high for five of nine films with much La or Zr, and only 0.4 to 0.6 of the four highest measured constants, those of Nb₂O₅, SrTa₂O₆, LaLuO₃ and a bismuth borate.", "electronic_dielectric_constant": 5.1, "static_dielectric_constant": 28.3, "mean_born_charges_e": {"Nb": 6.52, "O": -2.59, "Ti": 5.17}}, "run_times": ["r²SCAN+rVV10 relaxation, perturbation theory with a field and Allen–Feldman sums in our DFT code (104 atoms): 582 s on 16 vCPUs (AMD EPYC)."]}